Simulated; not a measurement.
{"what": "The least recoil energy that knocks N off a surface, as in sputtering and in the ion step of plasma atomic layer etching", "surface": "bare Cu(111), then modified (added N: 12 in the cell, or 18.2 per nm²)", "kick": "It's given to the N atom, along the outward normal.", "series": "Other records change the material, its ending, the modifier, its coverage, the kicked atoms or the angle.", "method": "Born–Oppenheimer molecular dynamics in plane-wave PAW DFT, with r²SCAN in VASP, a cutoff of 400 eV and no dipole correction. It has a shifted 2×2 mesh, Gaussian smearing of 0.2 eV, whose free energy it follows, and the PAW files Cu and N.", "search": "The kicked atoms are given one common velocity, and the rest start still, at 0 K. Velocity Verlet moves them on VASP's forces, with no thermostat and a time step that keeps each move under about 0.1 Å. As bonds stretch, the electrons are solved again from spin-polarised starts, and a lower state is taken. A trial near the threshold then goes back to about where that state became the lower. The energy that it still gains is added to the outward motion of the kicked atoms and their ligands. A trial ends once the leading atom has turned back, or has come clear, with whatever it carries, by 2.5 Å more than the covalent radii's sum and at least 4 Å, or by 0.8 Å less once it's over the whole slab and pulled by under 0.2 eV/Å. One that does neither in 1.6 ps or 700 steps, or that nears the slab's next image, counts as not leaving. One that is clear counts as leaving if it has energy to spare. That is its kinetic energy along the normal, less the binding that remains and the numerical drift of the total energy, of which a hot molecule, or one with atoms that weren't kicked, is charged only its rise's share. The binding comes from the slab and the fragment calculated apart, each neutral and as it stands. Kicks are tried until one that takes it off and one that doesn't lie within 6%. That assumes that a stronger kick never does less, which can fail where the atom runs into others or can take them with it. Where that seemed likely, a weaker kick was tried too.", "limits": "This is one site and one direction, and counts only the first flight. What leaves is taken to be neutral, and the electrons stay in their lowest state that was found. Their total spin is free to change, which a real flight may be too quick for, and would then cost more. There are no vibrations, which would spread the threshold, and no spin–orbit coupling, which would lower it for a heavy open-shell atom. It isn't the ion energy at which sputtering begins, since an ion passes on only part of its energy, and that has to be turned outwards.", "check_against_measurements": "Three thresholds in r²SCAN were checked against electron-beam damage. A threshold's largest part is the energy to free an atom, which was checked by 24 elements' cohesive energies, without zero-point or spin–orbit terms. In r²SCAN those are a mean of 0.36 eV (6%) off, and the differences between elements 0.51 eV (25%), of which 94% have the right sign. The three thresholds meet the marks that were set beforehand, but those differences miss theirs, of 20%, so a comparison between elemental solids is rough. Its bonds to other elements weren't checked.", "slab": "Cu₆₀N₁₂, over 66 Å². The slab was cut from the bulk crystal, with 5 atomic layers. The lowest 2 are held at the bulk's places. The modified layer is the lowest, in r²SCAN+rVV10 in our DFT code, of those that learned potentials proposed after 21,528 trial structures. A plasma leaves a layer that is less ordered, and often thicker. Its lattice is r²SCAN+rVV10's, from our DFT code. Its free atoms were relaxed in r²SCAN in VASP, to a largest force of 0.03 eV/Å.", "threshold_in_r²SCAN": {"eV": 6.19, "between_eV": [6.173, 6.513], "found": "where the spare energy vanishes, by interpolation", "the_N_leaves_just_above_it_as": "N", "ratio_to_the_frozen_removal_energy": 1.11}, "the_kicked_atoms": {"about": "In r²SCAN, before the kick. Bonds are judged by distance, up to 1.25 times the covalent radii's sum, but none is counted between a compound's cations, and only one for an H on a non-metal. Bader's charges scatter by about 0.1 e between like atoms.", "kicked_mass_Da": 14.0, "depth_of_the_N_under_the_highest_atom_Å": 0.0, "bonds_to_the_rest_Å": {"N–Cu": [1.84, 1.88, 1.89, 1.91]}, "Bader_charges_e": {"the_kicked_N": -1.13, "mean_of_the_atoms_that_hold_it": {"Cu": 0.5}}}, "frozen_removal_energy": {"about": "The energy to take the kicked atoms far away with every atom frozen, theirs and the slab's, as single points on the r²SCAN structure. The slab and the free atoms are each neutral, and each the lowest that a few starting spins led to. The other methods start from r²SCAN's electronic states, and only rVV10 has long-range dispersion. Nothing relaxes, so it's more than a desorption energy.", "eV": {"r²SCAN": 5.59, "r²SCAN+rVV10": 5.73, "PBEsol": 6.38, "RPBE": 5.13}, "the_methods": "agree that it costs energy", "spread_eV": 1.25, "spread_%_of_r²SCAN's": 22.4, "moments_in_r²SCAN_μB": {"free N": 3, "the slab that is left": 0.0}}, "trials_in_r²SCAN": [{"kick_eV": 6.173, "outcome": "N comes clear, but would fall back", "after_fs": 106, "steps_calculated": 50, "highest_rise_Å": 3.61, "binding_that_remains_eV": 0.04, "spare_eV": -0.02, "gained_by_changes_of_spin_state_eV": 0.02, "drift_of_the_total_energy_%_of_the_kick": 3.2}, {"kick_eV": 6.513, "outcome": "N leaves", "after_fs": 79, "steps_calculated": 43, "highest_rise_Å": 3.6, "kinetic_energy_along_the_normal_eV": 0.68, "binding_that_remains_eV": 0.04, "spare_eV": 0.46, "gained_by_changes_of_spin_state_eV": 0.02, "drift_of_the_total_energy_%_of_the_kick": 2.7}, {"kick_eV": 8.132, "outcome": "N leaves", "after_fs": 47, "steps_calculated": 39, "highest_rise_Å": 3.37, "kinetic_energy_along_the_normal_eV": 2.48, "binding_that_remains_eV": 0.06, "spare_eV": 2.28, "gained_by_changes_of_spin_state_eV": 0.02, "drift_of_the_total_energy_%_of_the_kick": 1.8}], "the_slowest_flight_that_left": {"about": "In r²SCAN, after the kick of 6.513 eV. The rise, the kinetic energy and the pull are along the normal, for the centre of mass of the kicked atoms with any ligands that hung on them, less any that have broken away. Their moment is that within the PAW spheres, which hold only part of it.", "columns": ["fs", "rise_Å", "kinetic_energy_eV", "the_cell's_potential_energy_eV", "pull_back_eV_per_Å", "moment_μB"], "rows": [[5.82, 0.54, 5.56, 0.96, 3.16, 0.0], [12.54, 1.07, 3.51, 2.95, 3.78, 0.54], [19.73, 1.5, 1.97, 4.38, 3.11, 1.01], [31.34, 2.02, 1.15, 5.07, 0.83, 1.66], [45.14, 2.53, 0.86, 5.3, 0.39, 1.81], [60.3, 3.03, 0.73, 5.44, 0.12, 1.88], [76.19, 3.52, 0.68, 5.52, 0.06, 1.91]], "hardest_pull_eV_per_Å": 4.47, "at_a_rise_of_Å": 0.98, "as_N_comes_clear": {"angle_from_the_normal_deg": 24, "kinetic_energy_of_its_sideways_motion_eV": 0.13, "kinetic_energy_of_the_slab_eV": 0.35, "largest_move_of_an_atom_of_the_slab_Å": 0.38}}, "least_energy_of_a_particle_that_could_give_the_kick": {"about": "By the kinematics of one elastic head-on collision, from the r²SCAN threshold. They hold only for one direct hit from behind the atom, as by an electron that has crossed a thin foil, and aren't thresholds for a plasma's ions.", "an_ion_eV": {"He": 8.95, "Ne": 6.39, "Ar": 8.05, "Kr": 12.6, "Xe": 17.8}, "an_electron_keV": 38.1}, "tests_of_the_method": {"The frozen removal energy in r²SCAN on a shifted 4×4 mesh": {"eV": 5.59, "difference_eV": -0.01, "difference_%": -0.1}, "The frozen removal energy in r²SCAN with harder or semicore PAW files at 600 eV": {"eV": 5.67, "difference_eV": 0.07, "difference_%": 1.3}}, "structure": {"about": "In Å, with atoms counted from 0.", "cell": [[8.721, 0.0, 0.0], [-4.36, 7.553, 0.0], [0.0, 0.0, 24.8]], "symbols": ["Cu", "Cu", "Cu", "Cu", "Cu", "Cu", "Cu", "Cu", "Cu", "Cu", "Cu", "Cu", "Cu", "Cu", "Cu", "Cu", "Cu", "Cu", "Cu", "Cu", "Cu", "Cu", "Cu", "Cu", "Cu", "Cu", "Cu", "Cu", "Cu", "Cu", "Cu", "Cu", "Cu", "Cu", "Cu", "Cu", "Cu", "Cu", "Cu", "Cu", "Cu", "Cu", "N", "N", "N", "N", "N", "Cu", "Cu", "Cu", "Cu", "Cu", "Cu", "Cu", "Cu", "Cu", "Cu", "Cu", "Cu", "Cu", "Cu", "Cu", "Cu", "Cu", "Cu", "N", "N", "N", "N", "N", "N", "N"], "positions": [[-1.454, 2.518, 2.0], [-1.454, 5.035, 2.0], [-3.634, 6.294, 2.0], [0.727, 1.259, 2.0], [0.727, 3.776, 2.0], [2.907, 0.0, 2.0], [2.907, 2.518, 2.0], [2.907, 5.035, 2.0], [0.727, 6.294, 2.0], [5.087, 1.259, 2.0], [5.087, 3.776, 2.0], [7.267, 0.0, 2.0], [-0.727, 1.259, 4.056], [-0.727, 3.776, 4.056], [-2.907, 5.035, 4.056], [1.454, 0.0, 4.056], [1.454, 2.518, 4.056], [-0.727, 6.294, 4.056], [3.634, 1.259, 4.056], [3.634, 3.776, 4.056], [1.454, 5.035, 4.056], [5.814, 0.0, 4.056], [5.814, 2.518, 4.056], [3.634, 6.294, 4.056], [-0.043, -0.065, 6.281], [0.002, 2.557, 6.186], [2.183, 1.207, 6.177], [4.369, 0.012, 6.112], [4.362, 2.471, 6.124], [6.535, 1.273, 6.107], [-3.315, 5.734, 8.684], [0.913, -0.166, 10.838], [3.461, -0.952, 8.379], [-2.095, 7.147, 12.907], [5.042, 3.226, 8.448], [5.454, 0.657, 8.469], [-7.657, 2.289, 11.137], [-3.014, 1.65, 12.717], [-6.904, 5.024, 10.623], [-2.48, 4.34, 12.438], [3.114, 2.228, 12.575], [-0.691, 4.032, 8.666], [-0.336, -1.392, 9.933], [-0.701, 8.079, 9.57], [2.508, -2.44, 7.614], [6.616, 0.066, 12.936], [-7.688, 6.504, 7.549], [-2.164, 3.758, 6.193], [-2.214, 6.292, 6.087], [0.061, 5.04, 6.294], [2.16, 3.76, 6.086], [2.213, 6.304, 6.053], [4.328, 5.038, 6.288], [-5.794, 6.926, 11.323], [-1.4, 2.037, 10.934], [-0.954, 1.505, 8.349], [-4.708, 11.945, 11.314], [2.678, 6.287, 8.585], [2.133, 3.549, 8.677], [-9.634, 6.788, 10.905], [-4.446, 4.561, 10.923], [-8.582, 9.469, 10.564], [-4.709, 8.369, 12.916], [0.749, 6.512, 12.695], [-2.353, 8.55, 8.803], [-2.436, 2.153, 9.348], [-3.675, 11.18, 9.897], [-9.752, 5.645, 12.535], [0.701, 1.259, 7.47], [-2.886, 8.787, 12.636], [-9.556, 11.2, 7.435], [-3.988, 3.162, 12.132]], "held_atoms": [0, 1, 2, 3, 4, 5, 6, 7, 8, 9, 10, 11, 12, 13, 14, 15, 16, 17, 18, 19, 20, 21, 22, 23], "kicked_atoms": [45], "direction_of_the_kick": [0, 0, 1], "moves_of_over_0.2_Å_by_the_end_of_the_trial_at_6.513_eV": {"Cu 37": [0.19, -0.3, 0.14], "N 45": [-0.09, 0.77, 3.6], "Cu 53": [-0.15, 0.17, 0.12], "Cu 62": [-0.15, 0.08, 0.16]}}, "run_times": ["r²SCAN relaxation in VASP (72 atoms): 1,820 s on 32 vCPUs (AMD EPYC).", "single point in VASP (r²SCAN), 9 runs (71 to 72 atoms): 259 to 2,086 s each on 32 vCPUs (AMD EPYC, Intel Xeon).", "single points of a free atom or molecule in VASP, in several spin states (r²SCAN), 2 runs (1 atoms): 18 to 43 s each on 16 vCPUs (AMD EPYC, Intel Xeon).", "a leg of a r²SCAN trajectory in VASP, 11 runs (72 atoms): 2,416 to 7,354 s each on 32 vCPUs (AMD EPYC, Intel Xeon).", "single points in VASP (r²SCAN, r²SCAN+rVV10, PBEsol, RPBE), 2 runs (71 to 72 atoms): 334 to 591 s each on 32 vCPUs (AMD EPYC, Intel Xeon).", "single points of a free atom or molecule in VASP, in several spin states (r²SCAN, r²SCAN+rVV10, PBEsol, RPBE) (1 atoms): 28 s on 16 vCPUs (AMD EPYC).", "r²SCAN single point in VASP, with Bader's charges by critic2 (72 atoms): 215 s on 32 vCPUs (AMD EPYC)."]}